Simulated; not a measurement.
{"material": "amorphous Ti₀.₇Ga₀.₃O₁.₈₅ on 4H-SiC", "family": "amorphous insulators on GaN and silicon carbide", "design": {"channel": "4H-SiC", "host": "Ti", "guest": "Ga", "share": 0.3, "nitrogen": 0}, "what": "one periodic stack of amorphous Ti₀.₇Ga₀.₃O₁.₈₅ and 4H-SiC(0001), with two interfaces", "formula": "Ga10Ti24C120H24O75Si120", "method": "Quenched from the melt with the learned potential PET-MAD, and partly relaxed in r²SCAN with the channel's inner planes held. The barriers use this stack's line-up, HSE06 edges for the channel, and dielectric-dependent PBE0 edges for the vibrating glass. The channel is two mirrored halves, whose backs are capped with hydrogen and face each other across a gap.", "check_against_measurements": {"summary": "Barriers for holes were compared with 18 photoemission values from three groups, mostly of simple oxides on GaN. A change of insulator within one group's values was 0.63 eV off, against 1.03 eV for predicting no change, but among the metal oxides alone it was hardly better than predicting no change. Barriers for electrons failed the same check (1.6 eV off, no better than no change), and oxynitrides, the interface's own dipole and the other properties are unchecked.", "properties": {"barrier for holes": {"bar": "missed, with an error in a change of 0.63 eV, where 0.5 was allowed and predicting no change gives 1.03", "least_change_taken_as_resolved": "0.65 eV"}}, "failed": {"barrier for electrons": "an error in a change of 1.63 eV, against a bar of 0.50 and 1.60 for predicting no change"}}, "known_limit": "Against 12 measured cases on GaN and SiC, ten of this method's conduction edges were within about 0.8 eV, as often high as low. MgO's was about 3 eV too low, and that of an oxide of Al and Ti 1.5 eV too high. So a change in the barrier for electrons between insulators was no better than predicting none.", "caveats": ["By our own rule, a cell is partly crystallised if its cations' strongest Bragg peak is over half a perfect crystal's. Glassy ones have 0.15 to 0.4 of it, and some lie between.", "The hybrid's gaps of these glasses can miss those of real films by about 2 eV either way. Silica's is 9.9 eV against a measured 8.9 (Afanas'ev and Stesmans, 2000), and MgO's barriers on GaN are 2.3 eV for holes and 0.1 for electrons, against a measured 1.2 and 2.8 (Supardan and colleagues, 2019)."], "quench_ps": 13.8, "partly_crystallised": false, "strongest_bragg_peak_of_the_cations": 0.204, "barriers_ev": {"electrons": -0.281, "holes": 2.165}, "r2scan_gap_at_one_k_point_ev": 1.54, "largest_force_left_ev_angstrom": 0.101, "structure_from_learned_potential": {"lattice_angstrom": [[9.228, 5.328, 0.0], [-9.228, 5.328, 0.0], [0.0, 0.0, 43.841]], "sites_fractional": [["Si", 0.0037, 0.5026, 0.6235], ["Si", 0.1688, 0.8347, 0.6247], ["Si", 0.0007, 0.9988, 0.6252], ["Si", 0.1615, 0.3274, 0.627], ["Si", 0.3304, 0.6682, 0.6257], ["Si", 0.3383, 0.1715, 0.6274], ["Si", 0.5007, 0.5016, 0.6256], ["Si", 0.6699, 0.8336, 0.6243], ["Si", 0.5054, 0.0048, 0.6252], ["Si", 0.6717, 0.3383, 0.626], ["Si", 0.8371, 0.6678, 0.6236], ["Si", 0.8344, 0.17, 0.6255], ["C", 0.1675, 0.669, 0.6094], ["C", 0.3367, 0.0037, 0.6119], ["C", 0.1686, 0.1659, 0.612], ["C", 0.33, 0.4981, 0.6124], ["C", 0.502, 0.8344, 0.6117], ["C", 0.503, 0.3354, 0.6115], ["C", 0.6683, 0.667, 0.6102], ["C", 0.8357, 0.0031, 0.6111], ["C", 0.67, 0.1709, 0.6105], ["C", 0.836, 0.5017, 0.6103], ["C", 0.0024, 0.8356, 0.6102], ["C", 0.001, 0.3335, 0.6106], ["Si", 0.1668, 0.667, 0.5672], ["Si", 0.3341, 0.0011, 0.5683], ["Si", 0.1673, 0.1667, 0.5683], ["Si", 0.332, 0.4992, 0.5686], ["Si", 0.5001, 0.8334, 0.5681], ["Si", 0.5004, 0.3333, 0.5683], ["Si", 0.6666, 0.6664, 0.5675], ["Si", 0.8338, 0.0008, 0.5678], ["Si", 0.6673, 0.1677, 0.5678], ["Si", 0.8334, 0.5, 0.5675], ["Si", 0.0005, 0.8338, 0.5674], ["Si", 0.0003, 0.3332, 0.5677], ["C", 0.1667, 0.5, 0.5534], ["C", 0.3333, 0.8333, 0.5534], ["C", 0.1667, 1.0, 0.5534], ["C", 0.3333, 0.3333, 0.5534], ["C", 0.5, 0.6667, 0.5534], ["C", 0.5, 0.1667, 0.5534], ["C", 0.6667, 0.5, 0.5534], ["C", 0.8333, 0.8333, 0.5534], ["C", 0.6667, 1.0, 0.5534], ["C", 0.8333, 0.3333, 0.5534], ["C", 0.0, 0.6667, 0.5534], ["C", 0.0, 0.1667, 0.5534], ["Si", 0.1667, 0.5, 0.5102], ["Si", 0.3333, 0.8333, 0.5102], ["Si", 0.1667, 1.0, 0.5102], ["Si", 0.3333, 0.3333, 0.5102], ["Si", 0.5, 0.6667, 0.5102], ["Si", 0.5, 0.1667, 0.5102], ["Si", 0.6667, 0.5, 0.5102], ["Si", 0.8333, 0.8333, 0.5102], ["Si", 0.6667, 1.0, 0.5102], ["Si", 0.8333, 0.3333, 0.5102], ["Si", 0.0, 0.6667, 0.5102], ["Si", 0.0, 0.1667, 0.5102], ["C", 0.1667, 0.6667, 0.4958], ["C", 0.3333, 0.0, 0.4958], ["C", 0.1667, 0.1667, 0.4958], ["C", 0.3333, 0.5, 0.4958], ["C", 0.5, 0.8333, 0.4958], ["C", 0.5, 0.3333, 0.4958], ["C", 0.6667, 0.6667, 0.4958], ["C", 0.8333, 0.0, 0.4958], ["C", 0.6667, 0.1667, 0.4958], ["C", 0.8333, 0.5, 0.4958], ["C", 0.0, 0.8333, 0.4958], ["C", 0.0, 0.3333, 0.4958], ["Si", 0.1667, 0.6667, 0.4528], ["Si", 0.3333, 0.0, 0.4528], ["Si", 0.1667, 0.1667, 0.4528], ["Si", 0.3333, 0.5, 0.4528], ["Si", 0.5, 0.8333, 0.4528], ["Si", 0.5, 0.3333, 0.4528], ["Si", 0.6667, 0.6667, 0.4528], ["Si", 0.8333, 0.0, 0.4528], ["Si", 0.6667, 0.1667, 0.4528], ["Si", 0.8333, 0.5, 0.4528], ["Si", 0.0, 0.8333, 0.4528], ["Si", 0.0, 0.3333, 0.4528], ["C", 1.0, 0.5, 0.4386], ["C", 0.1667, 0.8333, 0.4386], ["C", 0.0, 0.0, 0.4386], ["C", 0.1667, 0.3333, 0.4386], ["C", 0.3333, 0.6667, 0.4386], ["C", 0.3333, 0.1667, 0.4386], ["C", 0.5, 0.5, 0.4386], ["C", 0.6667, 0.8333, 0.4386], ["C", 0.5, 1.0, 0.4386], ["C", 0.6667, 0.3333, 0.4386], ["C", 0.8333, 0.6667, 0.4386], ["C", 0.8333, 0.1667, 0.4386], ["Si", 1.0, 0.5, 0.3954], ["Si", 0.1667, 0.8333, 0.3954], ["Si", 0.0, 0.0, 0.3954], ["Si", 0.1667, 0.3333, 0.3954], ["Si", 0.3333, 0.6667, 0.3954], ["Si", 0.3333, 0.1667, 0.3954], ["Si", 0.5, 0.5, 0.3954], ["Si", 0.6667, 0.8333, 0.3954], ["Si", 0.5, 1.0, 0.3954], ["Si", 0.6667, 0.3333, 0.3954], ["Si", 0.8333, 0.6667, 0.3954], ["Si", 0.8333, 0.1667, 0.3954], ["C", 0.1667, 0.6667, 0.381], ["C", 0.3333, 0.0, 0.381], ["C", 0.1667, 0.1667, 0.381], ["C", 0.3333, 0.5, 0.381], ["C", 0.5, 0.8333, 0.381], ["C", 0.5, 0.3333, 0.381], ["C", 0.6667, 0.6667, 0.381], ["C", 0.8333, 0.0, 0.381], ["C", 0.6667, 0.1667, 0.381], ["C", 0.8333, 0.5, 0.381], ["C", 0.0, 0.8333, 0.381], ["C", 0.0, 0.3333, 0.381], ["H", 0.1667, 0.6667, 0.3566], ["H", 0.3333, 0.0, 0.3566], ["H", 0.1667, 0.1667, 0.3566], ["H", 0.3333, 0.5, 0.3566], ["H", 0.5, 0.8333, 0.3566], ["H", 0.5, 0.3333, 0.3566], ["H", 0.6667, 0.6667, 0.3566], ["H", 0.8333, 0.0, 0.3566], ["H", 0.6667, 0.1667, 0.3566], ["H", 0.8333, 0.5, 0.3566], ["H", 0.0, 0.8333, 0.3566], ["H", 0.0, 0.3333, 0.3566], ["Si", 0.9981, 0.5001, 0.0007], ["Si", 0.1641, 0.8322, 0.001], ["Si", 0.9939, 0.9988, 0.9982], ["Si", 0.1617, 0.3326, 0.9996], ["Si", 0.3295, 0.6624, 0.0006], ["Si", 0.3292, 0.1668, 0.9987], ["Si", 0.498, 0.4994, 0.0002], ["Si", 0.6668, 0.8336, 0.9989], ["Si", 0.5003, 0.9995, 0.9997], ["Si", 0.6645, 0.3325, 0.0009], ["Si", 0.8327, 0.6694, 0.9998], ["Si", 0.8313, 0.166, 0.0008], ["C", 0.1649, 0.6661, 0.0151], ["C", 0.3322, 0.0007, 0.0131], ["C", 0.1622, 0.1656, 0.013], ["C", 0.3296, 0.4963, 0.0146], ["C", 0.4983, 0.8307, 0.0136], ["C", 0.4969, 0.3313, 0.014], ["C", 0.666, 0.6674, 0.0138], ["C", 0.8308, 0.9995, 0.0146], ["C", 0.6658, 0.1668, 0.0147], ["C", 0.8316, 0.5014, 0.0141], ["C", 0.9985, 0.8355, 0.0142], ["C", 0.9973, 0.3334, 0.0145], ["Si", 0.1665, 0.6666, 0.0577], ["Si", 0.3333, 0.0004, 0.0569], ["Si", 0.1657, 0.1664, 0.0568], ["Si", 0.3325, 0.499, 0.0574], ["Si", 0.5, 0.8328, 0.057], ["Si", 0.4991, 0.3326, 0.0572], ["Si", 0.6668, 0.6672, 0.0571], ["Si", 0.8329, 0.9997, 0.0573], ["Si", 0.6666, 0.1665, 0.0575], ["Si", 0.8331, 0.5005, 0.0574], ["Si", 0.9995, 0.8341, 0.0573], ["Si", 0.9997, 0.3334, 0.0575], ["C", 0.1667, 0.5, 0.0717], ["C", 0.3333, 0.8333, 0.0717], ["C", 0.1667, 1.0, 0.0717], ["C", 0.3333, 0.3333, 0.0717], ["C", 0.5, 0.6667, 0.0717], ["C", 0.5, 0.1667, 0.0717], ["C", 0.6667, 0.5, 0.0717], ["C", 0.8333, 0.8333, 0.0717], ["C", 0.6667, 1.0, 0.0717], ["C", 0.8333, 0.3333, 0.0717], ["C", 0.0, 0.6667, 0.0717], ["C", 0.0, 0.1667, 0.0717], ["Si", 0.1667, 0.5, 0.1149], ["Si", 0.3333, 0.8333, 0.1149], ["Si", 0.1667, 1.0, 0.1149], ["Si", 0.3333, 0.3333, 0.1149], ["Si", 0.5, 0.6667, 0.1149], ["Si", 0.5, 0.1667, 0.1149], ["Si", 0.6667, 0.5, 0.1149], ["Si", 0.8333, 0.8333, 0.1149], ["Si", 0.6667, 1.0, 0.1149], ["Si", 0.8333, 0.3333, 0.1149], ["Si", 0.0, 0.6667, 0.1149], ["Si", 0.0, 0.1667, 0.1149], ["C", 0.1667, 0.6667, 0.1292], ["C", 0.3333, 0.0, 0.1292], ["C", 0.1667, 0.1667, 0.1292], ["C", 0.3333, 0.5, 0.1292], ["C", 0.5, 0.8333, 0.1292], ["C", 0.5, 0.3333, 0.1292], ["C", 0.6667, 0.6667, 0.1292], ["C", 0.8333, 0.0, 0.1292], ["C", 0.6667, 0.1667, 0.1292], ["C", 0.8333, 0.5, 0.1292], ["C", 0.0, 0.8333, 0.1292], ["C", 0.0, 0.3333, 0.1292], ["Si", 0.1667, 0.6667, 0.1723], ["Si", 0.3333, 0.0, 0.1723], ["Si", 0.1667, 0.1667, 0.1723], ["Si", 0.3333, 0.5, 0.1723], ["Si", 0.5, 0.8333, 0.1723], ["Si", 0.5, 0.3333, 0.1723], ["Si", 0.6667, 0.6667, 0.1723], ["Si", 0.8333, 0.0, 0.1723], ["Si", 0.6667, 0.1667, 0.1723], ["Si", 0.8333, 0.5, 0.1723], ["Si", 0.0, 0.8333, 0.1723], ["Si", 0.0, 0.3333, 0.1723], ["C", 1.0, 0.5, 0.1865], ["C", 0.1667, 0.8333, 0.1865], ["C", 0.0, 0.0, 0.1865], ["C", 0.1667, 0.3333, 0.1865], ["C", 0.3333, 0.6667, 0.1865], ["C", 0.3333, 0.1667, 0.1865], ["C", 0.5, 0.5, 0.1865], ["C", 0.6667, 0.8333, 0.1865], ["C", 0.5, 1.0, 0.1865], ["C", 0.6667, 0.3333, 0.1865], ["C", 0.8333, 0.6667, 0.1865], ["C", 0.8333, 0.1667, 0.1865], ["Si", 1.0, 0.5, 0.2297], ["Si", 0.1667, 0.8333, 0.2297], ["Si", 0.0, 0.0, 0.2297], ["Si", 0.1667, 0.3333, 0.2297], ["Si", 0.3333, 0.6667, 0.2297], ["Si", 0.3333, 0.1667, 0.2297], ["Si", 0.5, 0.5, 0.2297], ["Si", 0.6667, 0.8333, 0.2297], ["Si", 0.5, 1.0, 0.2297], ["Si", 0.6667, 0.3333, 0.2297], ["Si", 0.8333, 0.6667, 0.2297], ["Si", 0.8333, 0.1667, 0.2297], ["C", 0.1667, 0.6667, 0.2441], ["C", 0.3333, 0.0, 0.2441], ["C", 0.1667, 0.1667, 0.2441], ["C", 0.3333, 0.5, 0.2441], ["C", 0.5, 0.8333, 0.2441], ["C", 0.5, 0.3333, 0.2441], ["C", 0.6667, 0.6667, 0.2441], ["C", 0.8333, 0.0, 0.2441], ["C", 0.6667, 0.1667, 0.2441], ["C", 0.8333, 0.5, 0.2441], ["C", 0.0, 0.8333, 0.2441], ["C", 0.0, 0.3333, 0.2441], ["H", 0.1667, 0.6667, 0.2685], ["H", 0.3333, 0.0, 0.2685], ["H", 0.1667, 0.1667, 0.2685], ["H", 0.3333, 0.5, 0.2685], ["H", 0.5, 0.8333, 0.2685], ["H", 0.5, 0.3333, 0.2685], ["H", 0.6667, 0.6667, 0.2685], ["H", 0.8333, 0.0, 0.2685], ["H", 0.6667, 0.1667, 0.2685], ["H", 0.8333, 0.5, 0.2685], ["H", 0.0, 0.8333, 0.2685], ["H", 0.0, 0.3333, 0.2685], ["O", 0.504, 0.3253, 0.8161], ["O", 0.3194, 0.8265, 0.7161], ["O", 0.0901, 0.3691, 0.8327], ["Ga", 0.7772, 0.9167, 0.8464], ["Ti", 0.1913, 0.4781, 0.7498], ["Ti", 0.1926, 0.7092, 0.6887], ["O", 0.5482, 0.2151, 0.8598], ["O", 0.4206, 0.2121, 0.7588], ["Ga", 0.4976, 0.5211, 0.924], ["Ga", 0.887, 0.6306, 0.8784], ["Ti", 0.0495, 0.1135, 0.6992], ["O", 0.7168, 0.6419, 0.7074], ["O", 0.0012, 0.5077, 0.963], ["O", 0.2445, 0.1057, 0.8699], ["O", 0.5171, 0.7324, 0.708], ["O", 0.3583, 0.996, 0.8197], ["O", 0.0228, 0.3394, 0.9067], ["O", 0.3143, 0.6775, 0.662], ["O", 0.9636, 0.0873, 0.8416], ["Ti", 0.8249, 0.5257, 0.6987], ["Ti", 0.8404, 0.4212, 0.7657], ["O", 0.679, 0.7659, 0.8206], ["O", 0.6899, 0.3473, 0.6634], ["Ga", 0.8488, 0.9186, 0.7621], ["Ga", 0.6674, 0.1418, 0.8705], ["Ga", 0.5171, 0.5683, 0.7], ["O", 0.0007, 0.6524, 0.7076], ["O", 0.8136, 0.4854, 0.9101], ["O", 0.7125, 0.2331, 0.7741], ["O", 0.8336, 0.1619, 0.963], ["O", 0.3291, 0.8319, 0.8677], ["O", 0.3169, 0.1691, 0.9612], ["Ti", 0.0802, 0.2191, 0.8066], ["Ti", 0.0081, 0.6687, 0.9414], ["Ti", 0.5472, 0.1246, 0.7525], ["O", 0.8348, 0.1814, 0.6635], ["O", 0.1903, 0.1022, 0.717], ["O", 0.9465, 0.1, 0.7809], ["Ti", 0.815, 0.8087, 0.6854], ["Ga", 0.7581, 0.6487, 0.805], ["O", 0.8743, 0.8727, 0.877], ["O", 0.3368, 0.012, 0.9155], ["O", 0.6281, 0.0413, 0.7215], ["O", 0.1701, 0.8297, 0.6616], ["O", 0.4052, 0.7218, 0.8175], ["Ti", 0.01, 0.3639, 0.6897], ["O", 0.1145, 0.1376, 0.9124], ["O", 0.9781, 0.9979, 0.9609], ["O", 0.4973, 0.4987, 0.9641], ["Ti", 0.337, 0.8404, 0.9089], ["O", 0.6666, 0.3327, 0.9634], ["O", 0.2281, 0.3567, 0.7755], ["O", 0.6917, 0.8313, 0.6615], ["O", 0.7446, 0.5713, 0.8496], ["O", 0.8219, 0.012, 0.9165], ["O", 0.464, 0.9532, 0.7687], ["Ti", 0.398, 0.3348, 0.7822], ["O", 0.4864, 0.3371, 0.913], ["O", 0.636, 0.9804, 0.8491], ["O", 0.8441, 0.3444, 0.7078], ["O", 0.5334, 0.2021, 0.7108], ["Ti", 0.1926, 0.5073, 0.9343], ["O", 0.02, 0.5809, 0.8624], ["O", 0.9712, 0.7678, 0.9102], ["Ti", 0.3049, 0.1571, 0.9198], ["O", 0.5128, 0.0031, 0.9632], ["O", 0.3438, 0.1884, 0.6647], ["O", 0.1384, 0.3301, 0.9614], ["Ti", 0.8255, 0.8291, 0.9269], ["Ti", 0.4849, 0.8402, 0.7332], ["O", 0.3635, 0.6459, 0.7591], ["O", 0.5465, 0.5409, 0.7843], ["O", 0.6448, 0.8442, 0.7636], ["O", 0.6701, 0.6779, 0.913], ["Ti", 0.9805, 0.1765, 0.9335], ["O", 0.7567, 0.4783, 0.7387], ["O", 0.1479, 0.8147, 0.9636], ["O", 0.8909, 0.9476, 0.7185], ["O", 0.8481, 0.6744, 0.661], ["O", 0.1633, 0.6577, 0.9176], ["O", 0.8128, 0.307, 0.8517], ["O", 0.328, 0.5057, 0.9113], ["Ti", 0.3778, 0.2305, 0.7062], ["O", 0.5321, 0.0298, 0.6619], ["O", 0.125, 0.2944, 0.6643], ["O", 0.0375, 0.4715, 0.7667], ["O", 0.5075, 0.8608, 0.9128], ["Ga", 0.051, 0.0467, 0.8738], ["O", 0.1642, 0.5218, 0.7095], ["Ti", 0.5204, 0.6994, 0.7886], ["Ti", 0.0061, 0.4092, 0.864], ["Ga", 0.6519, 0.9933, 0.9394], ["O", 0.6794, 0.8439, 0.9613], ["O", 0.8495, 0.6833, 0.962], ["Ti", 0.3652, 0.1497, 0.8366], ["O", 0.0115, 0.5033, 0.6609], ["O", 0.6751, 0.1652, 0.9118], ["O", 0.2395, 0.1881, 0.8112], ["O", 0.3107, 0.636, 0.9638], ["O", 0.4002, 0.4013, 0.7206], ["O", 0.9883, 0.9831, 0.6631], ["O", 0.5014, 0.5008, 0.6619], ["Ga", 0.6883, 0.383, 0.8352], ["Ti", 0.4322, 0.8832, 0.8338], ["O", 0.0372, 0.2526, 0.7201], ["Ti", 0.6653, 0.1658, 0.6878], ["Ti", 0.6583, 0.326, 0.9232], ["O", 0.8853, 0.7871, 0.7796], ["O", 0.797, 0.4911, 0.8004]]}, "structure_after_r2scan": {"lattice_angstrom": [[9.228, 5.328, 0.0], [-9.228, 5.328, 0.0], [0.0, 0.0, 43.841]], "sites_fractional": [["Si", 0.0037, 0.5014, 0.6237], ["Si", 0.1686, 0.8329, 0.6246], ["Si", 0.0, 0.9976, 0.625], ["Si", 0.1613, 0.3269, 0.6264], ["Si", 0.3305, 0.6662, 0.6255], ["Si", 0.3361, 0.1694, 0.6256], ["Si", 0.4995, 0.4993, 0.6256], ["Si", 0.6696, 0.8318, 0.6243], ["Si", 0.5046, 0.004, 0.6249], ["Si", 0.6703, 0.337, 0.6256], ["Si", 0.8368, 0.6664, 0.6235], ["Si", 0.8334, 0.1687, 0.6249], ["C", 0.1677, 0.6676, 0.6095], ["C", 0.3357, 0.0018, 0.6115], ["C", 0.1667, 0.1646, 0.6115], ["C", 0.3304, 0.4974, 0.6122], ["C", 0.5017, 0.8333, 0.6119], ["C", 0.5023, 0.3345, 0.6111], ["C", 0.6675, 0.6651, 0.6104], ["C", 0.8349, 0.0016, 0.6112], ["C", 0.669, 0.1699, 0.6103], ["C", 0.8359, 0.5005, 0.6104], ["C", 0.0022, 0.8344, 0.6104], ["C", 0.0003, 0.3327, 0.6105], ["Si", 0.1667, 0.6667, 0.5673], ["Si", 0.3338, 0.0005, 0.568], ["Si", 0.1666, 0.1663, 0.568], ["Si", 0.3321, 0.499, 0.5684], ["Si", 0.5002, 0.8332, 0.5681], ["Si", 0.5005, 0.3334, 0.568], ["Si", 0.6664, 0.6659, 0.5676], ["Si", 0.8337, 0.0005, 0.5678], ["Si", 0.6672, 0.1676, 0.5676], ["Si", 0.8335, 0.4998, 0.5675], ["Si", 0.0006, 0.8337, 0.5675], ["Si", 0.0002, 0.3331, 0.5676], ["C", 0.1667, 0.5, 0.5534], ["C", 0.3333, 0.8333, 0.5534], ["C", 0.1667, 1.0, 0.5534], ["C", 0.3333, 0.3333, 0.5534], ["C", 0.5, 0.6667, 0.5534], ["C", 0.5, 0.1667, 0.5534], ["C", 0.6667, 0.5, 0.5534], ["C", 0.8333, 0.8333, 0.5534], ["C", 0.6667, 1.0, 0.5534], ["C", 0.8333, 0.3333, 0.5534], ["C", 0.0, 0.6667, 0.5534], ["C", 0.0, 0.1667, 0.5534], ["Si", 0.1667, 0.5, 0.5102], ["Si", 0.3333, 0.8333, 0.5102], ["Si", 0.1667, 1.0, 0.5102], ["Si", 0.3333, 0.3333, 0.5102], ["Si", 0.5, 0.6667, 0.5102], ["Si", 0.5, 0.1667, 0.5102], ["Si", 0.6667, 0.5, 0.5102], ["Si", 0.8333, 0.8333, 0.5102], ["Si", 0.6667, 1.0, 0.5102], ["Si", 0.8333, 0.3333, 0.5102], ["Si", 0.0, 0.6667, 0.5102], ["Si", 0.0, 0.1667, 0.5102], ["C", 0.1667, 0.6667, 0.4958], ["C", 0.3333, 0.0, 0.4958], ["C", 0.1667, 0.1667, 0.4958], ["C", 0.3333, 0.5, 0.4958], ["C", 0.5, 0.8333, 0.4958], ["C", 0.5, 0.3333, 0.4958], ["C", 0.6667, 0.6667, 0.4958], ["C", 0.8333, 0.0, 0.4958], ["C", 0.6667, 0.1667, 0.4958], ["C", 0.8333, 0.5, 0.4958], ["C", 0.0, 0.8333, 0.4958], ["C", 0.0, 0.3333, 0.4958], ["Si", 0.1667, 0.6667, 0.4528], ["Si", 0.3333, 0.0, 0.4528], ["Si", 0.1667, 0.1667, 0.4528], ["Si", 0.3333, 0.5, 0.4528], ["Si", 0.5, 0.8333, 0.4528], ["Si", 0.5, 0.3333, 0.4528], ["Si", 0.6667, 0.6667, 0.4528], ["Si", 0.8333, 0.0, 0.4528], ["Si", 0.6667, 0.1667, 0.4528], ["Si", 0.8333, 0.5, 0.4528], ["Si", 0.0, 0.8333, 0.4528], ["Si", 0.0, 0.3333, 0.4528], ["C", 1.0, 0.5, 0.4386], ["C", 0.1667, 0.8333, 0.4386], ["C", 0.0, 0.0, 0.4386], ["C", 0.1667, 0.3333, 0.4386], ["C", 0.3333, 0.6667, 0.4386], ["C", 0.3333, 0.1667, 0.4386], ["C", 0.5, 0.5, 0.4386], ["C", 0.6667, 0.8333, 0.4386], ["C", 0.5, 1.0, 0.4386], ["C", 0.6667, 0.3333, 0.4386], ["C", 0.8333, 0.6667, 0.4386], ["C", 0.8333, 0.1667, 0.4386], ["Si", 1.0, 0.5, 0.3954], ["Si", 0.1667, 0.8333, 0.3954], ["Si", 0.0, 0.0, 0.3954], ["Si", 0.1667, 0.3333, 0.3954], ["Si", 0.3333, 0.6667, 0.3954], ["Si", 0.3333, 0.1667, 0.3954], ["Si", 0.5, 0.5, 0.3954], ["Si", 0.6667, 0.8333, 0.3954], ["Si", 0.5, 1.0, 0.3954], ["Si", 0.6667, 0.3333, 0.3954], ["Si", 0.8333, 0.6667, 0.3954], ["Si", 0.8333, 0.1667, 0.3954], ["C", 0.1667, 0.6667, 0.381], ["C", 0.3333, 0.0, 0.381], ["C", 0.1667, 0.1667, 0.381], ["C", 0.3333, 0.5, 0.381], ["C", 0.5, 0.8333, 0.381], ["C", 0.5, 0.3333, 0.381], ["C", 0.6667, 0.6667, 0.381], ["C", 0.8333, 0.0, 0.381], ["C", 0.6667, 0.1667, 0.381], ["C", 0.8333, 0.5, 0.381], ["C", 0.0, 0.8333, 0.381], ["C", 0.0, 0.3333, 0.381], ["H", 0.1667, 0.6667, 0.3566], ["H", 0.3333, 0.0, 0.3566], ["H", 0.1667, 0.1667, 0.3566], ["H", 0.3333, 0.5, 0.3566], ["H", 0.5, 0.8333, 0.3566], ["H", 0.5, 0.3333, 0.3566], ["H", 0.6667, 0.6667, 0.3566], ["H", 0.8333, 0.0, 0.3566], ["H", 0.6667, 0.1667, 0.3566], ["H", 0.8333, 0.5, 0.3566], ["H", 0.0, 0.8333, 0.3566], ["H", 0.0, 0.3333, 0.3566], ["Si", 0.9984, 0.4994, 0.0011], ["Si", 0.1651, 0.832, 0.0011], ["Si", 0.9947, 0.9985, 0.9985], ["Si", 0.1625, 0.3324, 0.0001], ["Si", 0.3305, 0.6626, 0.0007], ["Si", 0.33, 0.1669, 0.9992], ["Si", 0.4987, 0.4993, 0.0002], ["Si", 0.6674, 0.8334, 0.9992], ["Si", 0.5001, 0.9987, 0.9998], ["Si", 0.6647, 0.3321, 0.0012], ["Si", 0.8334, 0.6688, 0.0001], ["Si", 0.8318, 0.1656, 0.0011], ["C", 0.1656, 0.666, 0.0151], ["C", 0.3326, 0.0004, 0.0132], ["C", 0.1629, 0.1654, 0.0132], ["C", 0.3306, 0.4966, 0.0145], ["C", 0.4987, 0.8305, 0.0137], ["C", 0.4975, 0.3316, 0.0142], ["C", 0.6665, 0.6669, 0.0138], ["C", 0.8316, 0.9993, 0.0147], ["C", 0.6658, 0.1662, 0.0147], ["C", 0.8318, 0.5006, 0.0142], ["C", 0.9994, 0.8351, 0.0142], ["C", 0.9979, 0.3331, 0.0147], ["Si", 0.1666, 0.6665, 0.0577], ["Si", 0.3333, 0.0002, 0.057], ["Si", 0.1657, 0.1663, 0.0569], ["Si", 0.3326, 0.499, 0.0574], ["Si", 0.5, 0.8326, 0.0571], ["Si", 0.4992, 0.3326, 0.0573], ["Si", 0.6669, 0.6671, 0.0571], ["Si", 0.833, 0.9996, 0.0574], ["Si", 0.6665, 0.1664, 0.0575], ["Si", 0.8331, 0.5003, 0.0575], ["Si", 0.9997, 0.834, 0.0573], ["Si", 0.9997, 0.3333, 0.0577], ["C", 0.1667, 0.5, 0.0717], ["C", 0.3333, 0.8333, 0.0717], ["C", 0.1667, 1.0, 0.0717], ["C", 0.3333, 0.3333, 0.0717], ["C", 0.5, 0.6667, 0.0717], ["C", 0.5, 0.1667, 0.0717], ["C", 0.6667, 0.5, 0.0717], ["C", 0.8333, 0.8333, 0.0717], ["C", 0.6667, 1.0, 0.0717], ["C", 0.8333, 0.3333, 0.0717], ["C", 0.0, 0.6667, 0.0717], ["C", 0.0, 0.1667, 0.0717], ["Si", 0.1667, 0.5, 0.1149], ["Si", 0.3333, 0.8333, 0.1149], ["Si", 0.1667, 1.0, 0.1149], ["Si", 0.3333, 0.3333, 0.1149], ["Si", 0.5, 0.6667, 0.1149], ["Si", 0.5, 0.1667, 0.1149], ["Si", 0.6667, 0.5, 0.1149], ["Si", 0.8333, 0.8333, 0.1149], ["Si", 0.6667, 1.0, 0.1149], ["Si", 0.8333, 0.3333, 0.1149], ["Si", 0.0, 0.6667, 0.1149], ["Si", 0.0, 0.1667, 0.1149], ["C", 0.1667, 0.6667, 0.1292], ["C", 0.3333, 0.0, 0.1292], ["C", 0.1667, 0.1667, 0.1292], ["C", 0.3333, 0.5, 0.1292], ["C", 0.5, 0.8333, 0.1292], ["C", 0.5, 0.3333, 0.1292], ["C", 0.6667, 0.6667, 0.1292], ["C", 0.8333, 0.0, 0.1292], ["C", 0.6667, 0.1667, 0.1292], ["C", 0.8333, 0.5, 0.1292], ["C", 0.0, 0.8333, 0.1292], ["C", 0.0, 0.3333, 0.1292], ["Si", 0.1667, 0.6667, 0.1723], ["Si", 0.3333, 0.0, 0.1723], ["Si", 0.1667, 0.1667, 0.1723], ["Si", 0.3333, 0.5, 0.1723], ["Si", 0.5, 0.8333, 0.1723], ["Si", 0.5, 0.3333, 0.1723], ["Si", 0.6667, 0.6667, 0.1723], ["Si", 0.8333, 0.0, 0.1723], ["Si", 0.6667, 0.1667, 0.1723], ["Si", 0.8333, 0.5, 0.1723], ["Si", 0.0, 0.8333, 0.1723], ["Si", 0.0, 0.3333, 0.1723], ["C", 1.0, 0.5, 0.1865], ["C", 0.1667, 0.8333, 0.1865], ["C", 0.0, 0.0, 0.1865], ["C", 0.1667, 0.3333, 0.1865], ["C", 0.3333, 0.6667, 0.1865], ["C", 0.3333, 0.1667, 0.1865], ["C", 0.5, 0.5, 0.1865], ["C", 0.6667, 0.8333, 0.1865], ["C", 0.5, 1.0, 0.1865], ["C", 0.6667, 0.3333, 0.1865], ["C", 0.8333, 0.6667, 0.1865], ["C", 0.8333, 0.1667, 0.1865], ["Si", 1.0, 0.5, 0.2297], ["Si", 0.1667, 0.8333, 0.2297], ["Si", 0.0, 0.0, 0.2297], ["Si", 0.1667, 0.3333, 0.2297], ["Si", 0.3333, 0.6667, 0.2297], ["Si", 0.3333, 0.1667, 0.2297], ["Si", 0.5, 0.5, 0.2297], ["Si", 0.6667, 0.8333, 0.2297], ["Si", 0.5, 1.0, 0.2297], ["Si", 0.6667, 0.3333, 0.2297], ["Si", 0.8333, 0.6667, 0.2297], ["Si", 0.8333, 0.1667, 0.2297], ["C", 0.1667, 0.6667, 0.2441], ["C", 0.3333, 0.0, 0.2441], ["C", 0.1667, 0.1667, 0.2441], ["C", 0.3333, 0.5, 0.2441], ["C", 0.5, 0.8333, 0.2441], ["C", 0.5, 0.3333, 0.2441], ["C", 0.6667, 0.6667, 0.2441], ["C", 0.8333, 0.0, 0.2441], ["C", 0.6667, 0.1667, 0.2441], ["C", 0.8333, 0.5, 0.2441], ["C", 0.0, 0.8333, 0.2441], ["C", 0.0, 0.3333, 0.2441], ["H", 0.1667, 0.6667, 0.2685], ["H", 0.3333, 0.0, 0.2685], ["H", 0.1667, 0.1667, 0.2685], ["H", 0.3333, 0.5, 0.2685], ["H", 0.5, 0.8333, 0.2685], ["H", 0.5, 0.3333, 0.2685], ["H", 0.6667, 0.6667, 0.2685], ["H", 0.8333, 0.0, 0.2685], ["H", 0.6667, 0.1667, 0.2685], ["H", 0.8333, 0.5, 0.2685], ["H", 0.0, 0.8333, 0.2685], ["H", 0.0, 0.3333, 0.2685], ["O", 0.5, 0.3391, 0.8221], ["O", 0.3207, 0.8201, 0.715], ["O", 0.0939, 0.367, 0.8335], ["Ga", 0.7804, 0.9178, 0.8482], ["Ti", 0.1985, 0.4884, 0.7517], ["Ti", 0.1908, 0.701, 0.688], ["O", 0.5531, 0.2135, 0.8612], ["O", 0.4443, 0.2286, 0.7646], ["Ga", 0.4996, 0.5213, 0.9241], ["Ga", 0.8965, 0.6295, 0.8791], ["Ti", 0.0507, 0.101, 0.6999], ["O", 0.714, 0.6338, 0.7073], ["O", 0.0014, 0.5059, 0.9633], ["O", 0.247, 0.0993, 0.8707], ["O", 0.5274, 0.7373, 0.7095], ["O", 0.3772, 0.0022, 0.821], ["O", 0.0249, 0.338, 0.9075], ["O", 0.3138, 0.6687, 0.6622], ["O", 0.9672, 0.0851, 0.8421], ["Ti", 0.8254, 0.5198, 0.6984], ["Ti", 0.8441, 0.4248, 0.7676], ["O", 0.6829, 0.7688, 0.8221], ["O", 0.6856, 0.3453, 0.6633], ["Ga", 0.8525, 0.914, 0.7629], ["Ga", 0.6757, 0.1444, 0.872], ["Ga", 0.5148, 0.569, 0.6997], ["O", 0.0005, 0.647, 0.7076], ["O", 0.8188, 0.4852, 0.911], ["O", 0.7247, 0.2336, 0.774], ["O", 0.8343, 0.1612, 0.9633], ["O", 0.3221, 0.8291, 0.8711], ["O", 0.3184, 0.1705, 0.9617], ["Ti", 0.0846, 0.2173, 0.807], ["Ti", 0.0086, 0.6663, 0.942], ["Ti", 0.5555, 0.1351, 0.7526], ["O", 0.8317, 0.1799, 0.6629], ["O", 0.2036, 0.109, 0.7177], ["O", 0.9556, 0.0963, 0.7808], ["Ti", 0.8127, 0.8007, 0.6856], ["Ga", 0.7566, 0.6474, 0.8069], ["O", 0.8782, 0.8755, 0.8787], ["O", 0.3471, 0.0182, 0.9166], ["O", 0.6309, 0.0455, 0.7207], ["O", 0.1706, 0.8243, 0.6616], ["O", 0.4105, 0.7302, 0.8187], ["Ti", 0.0099, 0.3552, 0.6895], ["O", 0.1189, 0.1393, 0.9126], ["O", 0.9804, 0.9973, 0.9609], ["O", 0.498, 0.4969, 0.964], ["Ti", 0.3396, 0.8413, 0.9123], ["O", 0.6661, 0.3316, 0.9636], ["O", 0.2306, 0.36, 0.7764], ["O", 0.6912, 0.8259, 0.6617], ["O", 0.7519, 0.5753, 0.8514], ["O", 0.8243, 0.0136, 0.9169], ["O", 0.4642, 0.9601, 0.7666], ["Ti", 0.4036, 0.3425, 0.7854], ["O", 0.4887, 0.3378, 0.913], ["O", 0.6387, 0.9787, 0.852], ["O", 0.8424, 0.3402, 0.7067], ["O", 0.5284, 0.2027, 0.7114], ["Ti", 0.1947, 0.507, 0.9348], ["O", 0.027, 0.5802, 0.8624], ["O", 0.9772, 0.7679, 0.9104], ["Ti", 0.3086, 0.1587, 0.9206], ["O", 0.5107, 0.9989, 0.9631], ["O", 0.3374, 0.1817, 0.6628], ["O", 0.1399, 0.3298, 0.9619], ["Ti", 0.8291, 0.83, 0.9271], ["Ti", 0.4881, 0.8479, 0.7328], ["O", 0.3693, 0.6551, 0.7605], ["O", 0.55, 0.5474, 0.7862], ["O", 0.6514, 0.8524, 0.765], ["O", 0.6736, 0.678, 0.9138], ["Ti", 0.9835, 0.1765, 0.9344], ["O", 0.7593, 0.4716, 0.7391], ["O", 0.1513, 0.8143, 0.9634], ["O", 0.898, 0.9351, 0.7196], ["O", 0.8479, 0.6708, 0.661], ["O", 0.1628, 0.6537, 0.9179], ["O", 0.8183, 0.3089, 0.8527], ["O", 0.3295, 0.5051, 0.9114], ["Ti", 0.3813, 0.2382, 0.7025], ["O", 0.5294, 0.0291, 0.6618], ["O", 0.1265, 0.2963, 0.6637], ["O", 0.0426, 0.4783, 0.7683], ["O", 0.5104, 0.8602, 0.9133], ["Ga", 0.0556, 0.0465, 0.8743], ["O", 0.1621, 0.5117, 0.7109], ["Ti", 0.5259, 0.7082, 0.7898], ["Ti", 0.0119, 0.4082, 0.8647], ["Ga", 0.6548, 0.9938, 0.9401], ["O", 0.6806, 0.8439, 0.9616], ["O", 0.8523, 0.6815, 0.9622], ["Ti", 0.3696, 0.1499, 0.838], ["O", 0.0132, 0.5019, 0.6612], ["O", 0.6794, 0.1667, 0.9132], ["O", 0.2417, 0.1856, 0.8122], ["O", 0.3137, 0.6385, 0.9637], ["O", 0.4007, 0.4022, 0.7205], ["O", 0.9873, 0.9804, 0.6633], ["O", 0.4973, 0.4925, 0.6623], ["Ga", 0.688, 0.3844, 0.8377], ["Ti", 0.4342, 0.8829, 0.8384], ["O", 0.0213, 0.2326, 0.7185], ["Ti", 0.6644, 0.1666, 0.687], ["Ti", 0.6603, 0.3264, 0.9236], ["O", 0.8844, 0.7806, 0.7807], ["O", 0.788, 0.4853, 0.802]]}, "definitions": "The barrier for holes is the channel's valence edge less the insulator's, and that for electrons is the insulator's conduction edge less the channel's. By our own rule, the glass's valence edge passes over one filled level for every 20 anions, which in oxides usually puts it 0.2 to 0.7 eV under the highest, and with nitrogen can put it further. Its conduction edge passes over up to as many empty levels that are spread over fewer than ten atoms.", "run_times": ["r²SCAN and HSE06 on the channel's crystal (8 atoms): 8 s on 16 vCPUs (Intel Xeon).", "melt, quench and vibrations of the glass with PET-MAD, 6 runs (114 atoms): 1,503 to 3,183 s each on 4 vCPUs (AMD EPYC, Intel Xeon).", "r²SCAN relaxation of the glass in the DFT code, 6 runs (114 atoms): 190 to 636 s each on 16 vCPUs (AMD EPYC).", "levels of the glass in the DFT code, once with HSE06 and twice with dielectric-dependent PBE0, 6 runs (114 atoms): 344 to 808 s each on 16 vCPUs (AMD EPYC).", "melt and quench of the insulator on the channel with PET-MAD, 10 runs (277 atoms): 732 to 2,500 s each on 16 vCPUs (AMD EPYC, Intel Xeon).", "r²SCAN relaxation of the stack in the DFT code, 10 runs (373 atoms): 135 to 520 s each on 16 vCPUs (AMD EPYC, Intel Xeon)."]}